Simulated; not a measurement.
{"formula": "RbTlSiTe2S", "space_group": "C2/m", "property": "orbital make-up of the electronic states", "method": {"name": "r²SCAN+rVV10, with Löwdin's projections of the states", "program": "our DFT code", "known_error": "In our tests on 61 crystals, our DFT code and VASP agreed within 0.05 eV on a centre and 1 point on a share nine times in ten, but another choice of orbitals often changes a share by 10 to 60% of itself, and typically moves a centre by 0.1 eV, or by 0.3 for an early metal's d and 0.7 for a metal's p."}, "notes": ["Our DFT code projects the states on free atoms' orbitals, made orthogonal by Löwdin's method, and our own script averages over energy, so counts and shares are approximate.", "A shell's centre is the mean energy of the middle 80% of its filled states, over all its element's atoms, and its marks are the means around their 10% and 90% points. Its count includes its share of the bonds, so a formally empty shell has one too.", "Energies are from the valence-band top, and states are counted down to −17 eV. A shell may have gaps between its marks, so its centre is a mean and needn't be a level. Weight in a distant band can pull a mark far out, and the centre too.", "The shares of the highest filled and the lowest empty state are means over any states that are degenerate with them. Those within 0.3 eV can differ, since a flatter band nearby can outweigh that state.", "The rest of the states lies in shells that aren't named, such as most elements' outer s, or in no orbital, as between the atoms. Most metals' empty p shells aren't projected on, so their neighbours' counts and shares take in part of that weight.", "These states are calculated without spin–orbit coupling, which would split Rb 4p, Te 5p and Tl 6p.", "The remaining notes are on the crystal's structure and ground state.", "The gap in r²SCAN+rVV10 is typically 20 to 30% too narrow, by our tests.", "With spin–orbit coupling a gap in r²SCAN+rVV10 is usually too narrow, so it needn't be nearer the real one than the gap without."], "values": {"filled_shells": {"Rb 4p": {"electrons_per_atom": 6.0, "centre_eV": -10.97, "lower_mark_eV": -11.2, "upper_mark_eV": -10.7}, "Tl 6s": {"electrons_per_atom": 1.9, "centre_eV": -4.5, "lower_mark_eV": -5.8, "upper_mark_eV": -0.7}, "Tl 6p": {"electrons_per_atom": 1.1, "centre_eV": null, "lower_mark_eV": null, "upper_mark_eV": -0.6}, "Si 3p": {"electrons_per_atom": 2.3, "centre_eV": null, "lower_mark_eV": null, "upper_mark_eV": -2.3}, "Te 5s": {"electrons_per_atom": 1.8, "centre_eV": -10.23, "lower_mark_eV": -11.5, "upper_mark_eV": -5.8}, "Te 5p": {"electrons_per_atom": 4.5, "centre_eV": -1.53, "lower_mark_eV": -4.6, "upper_mark_eV": -0.4}, "S 3p": {"electrons_per_atom": 4.6, "centre_eV": -3.53, "lower_mark_eV": -6.8, "upper_mark_eV": -1.2}}, "shares_within_0.3_eV_of_the_valence_band_top_percent": {"Te 5p": 74, "Tl 6s": 13, "Tl 6p": 4, "S 3p": 4, "Si 3p": 1, "the rest": 3}, "shares_within_0.3_eV_of_the_conduction_band_bottom_percent": {"Tl 6p": 25, "Te 5p": 22, "S 3p": 11, "Si 3p": 6, "Te 5s": 2, "Tl 6s": 1, "the rest": 34}, "shares_of_the_highest_filled_state_percent": {"Te 5p": 75, "Tl 6s": 16, "S 3p": 3, "Tl 6p": 2, "Si 3p": 2, "the rest": 2}, "shares_of_the_lowest_empty_state_percent": {"Tl 6p": 26, "Te 5p": 25, "Si 3p": 12, "Te 5s": 4, "S 3p": 1, "the rest": 31}}, "structure": {"cell": {"a": 13.946, "b": 7.069, "c": 10.349, "beta": 127.09}, "sites": [["Rb", "4i", 0.2428, 0, 0.8511], ["Tl", "4i", 0.3901, 0, 0.617], ["Si", "4i", 0.1041, 0, 0.1724], ["Te", "4i", 0.0909, 0, 0.399], ["Te", "4i", 0.3127, 0, 0.2584], ["S", "4g", 0, 0.2293, 0]], "relaxed_in": "r²SCAN+rVV10", "starting_structure": "a calculated one from the Open Quantum Materials Database"}, "ground_state": {"method": "r²SCAN+rVV10", "program": "our DFT code", "energy_above_hull_meV_per_atom": 8, "magnetic_order": "none"}, "notes_on_the_results": {"notes": ["Part of Tl 6p lies far down, among the s bands, which pull its lower mark down to −10.9 eV, and can pull its centre too, which comes out at −2.88 eV, so neither is given as a value.", "Part of Si 3p lies far down, among the s bands, which pull its lower mark down to −12.9 eV, and can pull its centre too, which comes out at −5.79 eV, so neither is given as a value.", "The highest energy at which Rb 4p holds most of the states is −10.91 eV, with no empty range between that and the next filled states."]}, "run_times": {"this_property": ["Our DFT code, r²SCAN+rVV10 single point with density of states (12 atoms, 5×5×5 k-mesh, 10×10×10 k-mesh for the density of states): 70 s on 16 vCPUs (Intel Xeon)."]}}